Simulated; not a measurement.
{"material": "amorphous Si₄₄H₂₄C₂₀N₁₂ at 2.240 g/cm³", "family": "covalent amorphous films", "design": {"base": "Si", "second": "C", "second_percent": 20, "third": "H", "third_percent": 24, "fourth": "N", "fourth_percent": 12, "packing": 92}, "nominal_atomic_percent": {"C": 20.0, "H": 24.0, "N": 12.0, "Si": 44.0}, "method": "One cell of this glass, which learned potentials quenched from the melt and DFT then relaxed. One cell's values scatter about the glass's. Springs hindered gas molecules from forming while it was hot, and where there is Si they also hinder any O from bonding to C or H. The density is an input. So fast a quench leaves far more dangling bonds than a real film has, and the composition may really crystallise or unmix. VASP then calculated the cells in r²SCAN+rVV10 at one k-point, without spin. A cell counts as relaxed if no force is over 0.15 eV/Å. A learned potential proposes how the ions follow a strain or a field, and directions in which it slides are pinned. That can leave one cell's modulus a fifth too high. The moduli are Voigt's averages, an upper bound. Neighbours are counted within 0.4 Å of the sum of their covalent radii but not across four-membered rings, and their means are over the atoms other than hydrogen. The mean bond length averages each kind of bond's median, and leaves out bonds to hydrogen. The formation energy is from the elements' crystals and molecules, whose runs had their own cutoff and k-meshes, with no correction. The electrons' responses are plain r²SCAN's. The spectrum is of independent electrons on a finer mesh, with the empty bands raised by HSE06's shift. The index is at 633 nm, from ε∞ in a finite field, with that spectrum's dispersion. A defect's absorption can pull a cell's index below √ε∞.", "check_against_measurements": {"summary": "Against measurements on deposited films, at their measured densities, this method's mean error, and its root-mean-square error in a change, were: Young's modulus 15% high and 31% (9 cases, and 4 with no value); index 31% high and 76% (10 cases, and 7 with no value); dielectric constant κ 4% low and 23% (13 cases, and 1 with no value). Over amorphous materials of all sorts, they were 1% high and 2% for 50 bond lengths, and 1% high and 13% for 53 coordination numbers. The index did no better than predicting no change. No formation energy or thermal conductivity was compared.", "properties": {"Young's modulus": {"bar": "missed, with an error in a change of 31%, against a bar of 22% and 143% for predicting no change", "least_change_taken_as_resolved": "37%"}, "dielectric constant κ": {"bar": "missed, with an error in a change of 23%, against a bar of 15% and 40% for predicting no change", "least_change_taken_as_resolved": "27%"}, "mean bond length": {"bar": "missed, with an error in a change of 2.7% among films, against a bar of 2% and 22% for predicting no change", "least_change_taken_as_resolved": "4%"}, "mean coordination number": {"bar": "missed, with an error in a change of 13% (15% among films), against a bar of 10% and 69% for predicting no change", "least_change_taken_as_resolved": "17%"}}, "failed": {"refractive index": "an error in a change of 76%, against a bar of 3.5% and 18% for predicting no change"}}, "atoms_in_the_cell": {"C": 23, "H": 28, "N": 14, "Si": 51}, "density_g_per_cm3": 2.24, "youngs_modulus_gpa": 121.942, "mean_coordination": 3.841, "mean_bond_length_angstrom": 1.934, "formation_energy_ev_per_atom": -0.149, "pressure_gpa": -3.038, "static_dielectric_constant": 8.55, "refractive_index": 2.573, "bulk_modulus_gpa": 67.997, "shear_modulus_gpa": 50.762, "electronic_dielectric_constant": 5.586, "hse06_gap_between_levels_at_gamma_ev": 1.755, "failures": [], "structure_from_the_learned_potential": {"cubic_cell_side_angstrom": 11.274, "positions_angstrom": {"C": [[1.383, 10.161, 9.787], [10.489, 6.167, 1.28], [9.262, 5.482, 10.077], [9.928, 2.277, 3.13], [3.638, 5.853, 10.456], [10.223, 4.141, 7.169], [1.6, 7.007, 9.22], [0.426, 11.243, 3.996], [9.779, 1.143, 6.134], [9.858, 10.293, 8.29], [8.268, 10.099, 0.88], [10.391, 7.262, 7.817], [3.01, 10.956, 0.939], [1.142, 11.08, 6.923], [11.078, 0.283, 0.726], [10.375, 8.461, 10.69], [10.89, 1.683, 9.139], [0.897, 4.241, 10.923], [1.194, 5.685, 6.081], [1.888, 8.036, 0.806], [1.823, 3.869, 8.392], [10.852, 8.411, 5.115], [3.707, 3.772, 6.004]], "H": [[6.88, 7.827, 8.176], [7.558, 0.244, 7.457], [7.438, 11.025, 9.655], [4.167, 2.78, 0.588], [5.419, 2.786, 4.061], [4.034, 8.838, 2.378], [6.893, 1.21, 0.148], [8.184, 7.948, 6.149], [6.599, 11.195, 2.832], [4.393, 8.535, 5.54], [5.954, 8.774, 1.338], [5.637, 10.541, 0.098], [5.949, 5.959, 2.169], [6.406, 3.164, 6.231], [8.422, 10.004, 5.961], [7.607, 1.54, 4.426], [8.357, 2.27, 8.076], [8.138, 4.587, 5.257], [8.757, 6.921, 3.394], [7.541, 2.196, 1.797], [7.36, 8.939, 3.183], [5.087, 0.422, 4.695], [7.785, 3.34, 9.394], [5.83, 5.003, 4.755], [6.696, 8.75, 10.3], [4.619, 7.502, 0.944], [3.227, 0.468, 1.677], [6.376, 6.322, 6.402]], "N": [[9.063, 10.798, 3.696], [6.433, 4.575, 11.227], [8.24, 4.665, 2.151], [4.368, 7.092, 7.802], [1.07, 2.547, 5.825], [7.812, 7.079, 0.69], [1.269, 6.945, 3.292], [2.145, 1.668, 10.479], [10.713, 8.961, 2.218], [6.239, 5.388, 8.917], [9.674, 3.029, 0.367], [4.415, 3.216, 9.366], [2.041, 8.196, 6.743], [10.454, 5.157, 4.099]], "Si": [[2.529, 5.758, 2.876], [3.358, 6.76, 0.833], [9.578, 7.484, 6.173], [0.312, 6.608, 4.657], [4.354, 11.072, 10.87], [3.606, 7.539, 6.312], [10.416, 4.585, 0.008], [1.35, 4.22, 1.516], [2.742, 9.409, 1.913], [3.453, 7.423, 9.239], [3.669, 0.343, 5.137], [9.409, 6.927, 11.258], [1.535, 0.159, 11.176], [9.743, 2.365, 7.624], [3.413, 3.016, 7.867], [0.436, 7.516, 1.875], [0.977, 7.029, 7.496], [11.217, 3.63, 3.285], [0.762, 4.01, 6.831], [2.678, 2.481, 5.048], [9.538, 5.624, 8.208], [10.014, 8.704, 8.902], [2.993, 0.322, 7.353], [1.175, 9.39, 5.882], [3.216, 9.957, 9.17], [2.981, 5.454, 5.374], [0.194, 11.096, 8.552], [0.064, 1.074, 2.503], [3.887, 2.05, 10.588], [9.042, 1.178, 4.39], [5.082, 4.74, 10.059], [1.97, 2.45, 2.76], [6.052, 6.654, 7.801], [1.959, 5.259, 9.768], [7.753, 10.283, 2.687], [8.85, 10.976, 6.969], [5.421, 3.671, 5.254], [9.425, 5.78, 2.727], [7.929, 0.269, 10.944], [7.012, 5.561, 1.234], [7.115, 8.656, 0.447], [7.565, 4.711, 9.839], [0.3, 0.934, 5.714], [10.5, 9.77, 3.777], [9.963, 1.454, 10.842], [10.129, 9.825, 0.787], [1.064, 2.761, 9.706], [1.029, 8.394, 10.414], [8.76, 3.011, 1.851], [9.448, 5.094, 5.703], [2.087, 10.307, 3.998]]}}, "structure_relaxed_by_dft": {"cubic_cell_side_angstrom": 11.274, "positions_angstrom": {"C": [[1.379, 10.157, 9.809], [10.484, 6.188, 1.265], [9.248, 5.49, 10.061], [9.921, 2.301, 3.102], [3.637, 5.875, 10.459], [10.248, 4.118, 7.152], [1.582, 7.003, 9.224], [0.444, 11.255, 4.005], [9.79, 1.148, 6.131], [9.834, 10.304, 8.301], [8.259, 10.125, 0.855], [10.373, 7.277, 7.792], [2.993, 10.965, 0.979], [1.138, 11.055, 6.943], [11.074, 0.307, 0.729], [10.374, 8.474, 10.682], [10.897, 1.695, 9.132], [0.91, 4.24, 10.922], [1.206, 5.675, 6.094], [1.899, 8.04, 0.823], [1.845, 3.876, 8.387], [10.861, 8.439, 5.116], [3.739, 3.761, 5.991]], "H": [[6.912, 7.768, 8.13], [7.545, 0.262, 7.401], [7.418, 11.054, 9.624], [4.158, 2.809, 0.618], [5.438, 2.701, 4.059], [4.031, 8.801, 2.399], [6.889, 1.23, 0.127], [8.171, 7.939, 6.076], [6.599, 11.223, 2.8], [4.377, 8.538, 5.53], [5.944, 8.813, 1.343], [5.63, 10.588, 0.148], [5.935, 6.006, 2.198], [6.435, 3.124, 6.23], [8.452, 9.967, 5.939], [7.616, 1.57, 4.428], [8.348, 2.27, 8.079], [8.158, 4.509, 5.208], [8.767, 6.945, 3.387], [7.513, 2.214, 1.762], [7.378, 8.958, 3.163], [5.142, 0.308, 4.785], [7.795, 3.303, 9.45], [5.879, 4.94, 4.691], [6.653, 8.776, 10.301], [4.641, 7.539, 0.901], [3.182, 0.482, 1.724], [6.317, 6.263, 6.351]], "N": [[9.083, 10.831, 3.671], [6.409, 4.614, 11.247], [8.242, 4.686, 2.133], [4.366, 7.054, 7.794], [1.137, 2.497, 5.863], [7.795, 7.097, 0.684], [1.252, 6.946, 3.313], [2.151, 1.664, 10.482], [10.723, 8.982, 2.213], [6.234, 5.349, 8.911], [9.662, 3.052, 0.346], [4.403, 3.216, 9.392], [2.053, 8.187, 6.761], [10.457, 5.146, 4.075]], "Si": [[2.51, 5.771, 2.855], [3.378, 6.779, 0.848], [9.574, 7.489, 6.13], [0.283, 6.583, 4.683], [4.34, 11.077, 10.92], [3.607, 7.523, 6.3], [10.418, 4.61, 0.001], [1.33, 4.217, 1.51], [2.747, 9.399, 1.938], [3.44, 7.415, 9.219], [3.709, 0.298, 5.173], [9.394, 6.942, 11.25], [1.527, 0.162, 11.193], [9.742, 2.366, 7.62], [3.425, 3.028, 7.874], [0.426, 7.523, 1.888], [0.964, 7.014, 7.505], [11.214, 3.647, 3.278], [0.784, 3.987, 6.83], [2.728, 2.432, 5.074], [9.501, 5.61, 8.174], [10.034, 8.708, 8.886], [2.992, 0.262, 7.369], [1.167, 9.377, 5.904], [3.217, 9.953, 9.213], [2.98, 5.447, 5.361], [0.178, 11.106, 8.576], [0.068, 1.09, 2.513], [3.878, 2.059, 10.623], [9.055, 1.21, 4.388], [5.071, 4.752, 10.074], [1.947, 2.524, 2.844], [6.061, 6.594, 7.771], [1.96, 5.262, 9.766], [7.763, 10.312, 2.674], [8.849, 10.971, 6.941], [5.461, 3.623, 5.228], [9.43, 5.796, 2.718], [7.929, 0.294, 10.913], [6.994, 5.59, 1.259], [7.104, 8.673, 0.444], [7.551, 4.684, 9.868], [0.313, 0.917, 5.726], [10.509, 9.785, 3.778], [9.983, 1.478, 10.834], [10.124, 9.841, 0.778], [1.073, 2.766, 9.7], [1.023, 8.392, 10.436], [8.738, 3.025, 1.832], [9.401, 5.101, 5.743], [2.097, 10.305, 4.019]]}}, "run_times": ["melt and quenches on learned NEPs in LAMMPS, and an anneal on PET-MAD-S 1.6, 6 runs (116 to 122 atoms): 5,813 to 6,096 s each on 4 vCPUs (AMD EPYC).", "r²SCAN+rVV10 relaxation in VASP, 6 runs (116 to 122 atoms): 488 to 865 s each on 16 vCPUs (AMD EPYC, Intel Xeon).", "r²SCAN response to a field in VASP, 3 runs (116 to 121 atoms): 1,033 to 2,322 s each on 16 vCPUs (AMD EPYC).", "r²SCAN+rVV10 force constants in VASP, 3 runs (116 to 121 atoms): 619 to 1,128 s each on 16 vCPUs (AMD EPYC).", "r²SCAN+rVV10 elastic constants in VASP, 6 runs (116 to 122 atoms): 721 to 2,945 s each on 16 vCPUs (AMD EPYC, Intel Xeon).", "HSE06 levels in VASP, 4 runs (116 to 121 atoms): 112 to 185 s each on 16 vCPUs (AMD EPYC).", "r²SCAN optical spectrum in VASP, 4 runs (116 to 121 atoms): 398 to 1,205 s each on 16 vCPUs (AMD EPYC).", "r²SCAN response to a field in VASP, with no result: 95 s on 16 vCPUs (AMD EPYC)."]}